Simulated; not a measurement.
{"formula": "Na2AuNpO6", "space_group": "C2/m", "property": "Bader charges", "method": {"name": "r²SCAN, with Bader's analysis of the density", "program": "our DFT code", "known_error": "In our tests on over 100 crystals, our DFT code's and VASP's mean charges of an element differed by 0.01 e in the median, and by about 0.3 e at most, in perchlorates, where our DFT code's match a calculation with all the electrons."}, "notes": ["Sites are numbered by element in the order of the structure's list, and are given only where an element's atoms differ by 0.05 e or more.", "A Bader charge is not an oxidation state: in a salt it's usually smaller, and in an alloy it also counts how the atoms share the space.", "Our own script averages the atoms' charges, and gives any maximum of the density on a bond between two like atoms of a non-metal or metalloid to those atoms.", "The values leave out spin–orbit coupling.", "The remaining notes are on the crystal's structure and ground state.", "Where empty 5f levels set the gap, that in r²SCAN can be far narrower than a hybrid functional's, and we haven't tested it against measurement."], "structure": {"cell": {"a": 11.115, "b": 5.623, "c": 5.058, "beta": 116.31}, "sites": [["Na", "4i", 0.2448, 0, 0.6817], ["Au", "2a", 0, 0, 0], ["Np", "2d", 0, 0.5, 0.5], ["O", "4i", 0.3342, 0, 0.1845], ["O", "8j", 0.0798, 0.2399, 0.3169]], "relaxed_in": "r²SCAN", "starting_structure": "a calculated one from the Alexandria database"}, "values": {"mean_charges_e": {"Na": 0.89, "Au": 1.23, "Np": 2.94, "O": -0.99}, "charges_of_unlike_sites_e": {"O1": -0.93, "O2": -1.02}, "mean_basin_volumes_Å3": {"Na": 8.7, "Au": 20.1, "Np": 13.5, "O": 15.1}}, "ground_state": {"method": "r²SCAN", "program": "our DFT code", "energy_above_hull_meV_per_atom": 31, "magnetic_order": "none"}, "run_times": {"this_property": ["Our DFT code, r²SCAN single point with Bader charges (10 atoms, 256 k-points): 33 s on 4 vCPUs (Intel Xeon)."]}}